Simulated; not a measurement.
{"formula": "Zr4SnN3", "space_group": "P6_3/mmc", "property": "plasma frequency and Fermi velocity", "method": {"name": "r²SCAN", "program": "The DFT code and BoltzTraP2 26.3.1", "known_error": "In our tests on 28 metals, its plasma frequencies missed the measured ones by 13% in the median and were mostly too high, most of all in the magnets Fe and FeSn, at 1.7 and 2.6 times the measured."}, "notes": ["BoltzTraP2 interpolated the bands from 616 irreducible k-points. The sums over the Fermi surface are at 300 K, without spin–orbit coupling. The plasma frequency is Drude's, unscreened. All electrons are taken to have one mean free path λ, which isn't calculated. Correlations that make electrons heavier are left out."], "structure": {"cell": {"a": 3.269, "c": 25.316}, "sites": [["Zr", "4e", 0, 0, 0.1541], ["Zr", "4f", "1/3", "2/3", 0.0536], ["Sn", "2c", "1/3", "2/3", 0.25], ["N", "2a", 0, 0, 0], ["N", "4f", "1/3", "2/3", 0.6029]], "relaxed_in": "r²SCAN", "starting_structure": "a calculated one from the Open Quantum Materials Database"}, "values": {"plasma_frequency_eV": 4.25, "rms_fermi_velocity_1e5_m_per_s": 5.33, "resistivity_times_mean_free_path_1e-16_ohm_m2": 15.3, "lowest_plasma_frequency_eV": 3.53, "highest_plasma_frequency_eV": 4.56, "resistivity_times_mean_free_path_along_best_axis_1e-16_ohm_m2": 13.1, "resistivity_times_mean_free_path_along_worst_axis_1e-16_ohm_m2": 22.9}, "ground_state": {"method": "r²SCAN", "program": "dft", "energy_above_hull_meV_per_atom": 37, "magnetic_order": "none"}, "notes_on_the_results": {"notes": ["The plasma frequency is 4.56 eV in the ab plane and 3.53 along c, with a root mean square of 4.25. On their own k-mesh, these sums have 0.36 states per eV and atom at the Fermi level.", "The resistivity times λ is 13.1 × 10⁻¹⁶ Ω m² in the ab plane and 22.9 along c, with a harmonic mean of 15.3."]}, "run_times": {"this_property": ["r²SCAN single point with band energies, 7 runs (16 atoms, 288 k-points): from 10 s (bands at 48 k-points) to 29 s (bands at 320 k-points) on 16 vCPUs (AMD EPYC), summing to 2.5 min.", "BoltzTraP2, band interpolation and Boltzmann transport, 4 runs (16 atoms, 10 bands): from 5 s (48 irreducible k-points) to 11 s (616 irreducible k-points) on 4 vCPUs (AMD EPYC), summing to 30 s.", "Together these used 42 vCPU-minutes."]}}